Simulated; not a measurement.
{"formula": "MgB2O4", "space_group": "Pbcn", "property": "orbital make-up of the electronic states", "method": {"name": "r²SCAN, with Löwdin's projections of the states", "program": "our DFT code", "known_error": "In our tests on 61 crystals, our DFT code and VASP agreed within 0.05 eV on a centre and 1 point on a share nine times in ten, but another choice of orbitals often changes a share by 10 to 60% of itself, and typically moves a centre by 0.1 eV, or by 0.3 for an early metal's d and 0.7 for a metal's p."}, "notes": ["Our DFT code projects the states on free atoms' orbitals, made orthogonal by Löwdin's method, and our own script averages over energy, so counts and shares are approximate.", "A shell's centre is the mean energy of the middle 80% of its filled states, over all its element's atoms, and its marks are the means around their 10% and 90% points. Its count includes its share of the bonds, so a formally empty shell has one too.", "What a shell has below the lowest energy that is counted, as in the 2s bands of N, O and F, is left out, so its count can be short.", "Energies are from the valence-band top, and states are counted down to −12 eV. A shell may have gaps between its marks, so its centre is a mean and needn't be a level. Weight in a distant band can pull a mark far out, and the centre too.", "The shares of the highest filled and the lowest empty state are means over any states that are degenerate with them. Those within 0.3 eV can differ, since a flatter band nearby can outweigh that state.", "The remaining notes are on the crystal's structure and ground state.", "The gap in r²SCAN is typically 20 to 30% too narrow, by our tests."], "caution": "Some of these results are doubtful; see the notes after them.", "structure": {"cell": {"a": 11.12, "b": 4.31, "c": 5.671}, "sites": [["Mg", "4c", 0, 0.1254, 0.25], ["B", "8d", 0.1915, 0.3235, 0.5919], ["O", "8d", 0.0828, 0.2071, 0.5552], ["O", "8d", 0.2043, 0.3546, 0.1149]], "relaxed_in": "r²SCAN", "starting_structure": "a guess, made by putting other elements into another crystal's structure, and relaxing or resizing it with learned potentials"}, "values": {"filled_shells": {"B 2p": {"electrons_per_atom": 1.1, "centre_eV": -5.1, "lower_mark_eV": -7.8, "upper_mark_eV": -2.4}, "O 2p": {"electrons_per_atom": 5.0, "centre_eV": -3.05, "lower_mark_eV": -7.2, "upper_mark_eV": -0.6}}, "shares_within_0.3_eV_of_the_valence_band_top_percent": {"O 2p": 97, "B 2p": 1, "the rest": 2}, "shares_within_0.3_eV_of_the_conduction_band_bottom_percent": {"O 2p": 2, "B 2p": 1, "the rest": 97}, "shares_of_the_highest_filled_state_percent": {"O 2p": 97, "B 2p": 2, "the rest": 2}, "shares_of_the_lowest_empty_state_percent": {"the rest": 99}}, "ground_state": {"method": "r²SCAN", "program": "our DFT code", "energy_above_hull_meV_per_atom": 69, "magnetic_order": "none"}, "notes_on_the_results": {"notes": ["The rest of the states lies in shells that aren't named, such as most elements' outer s, or in no orbital, as between the atoms. At the conduction-band bottom it is so large that the named shells are a poor description. Most metals' empty p shells aren't projected on, so their neighbours' counts and shares take in part of that weight.", "The remaining notes are on the crystal's structure and ground state.", "Another structure of this formula, one from OQMD in space group C2/c, lies 36 meV per atom below the crystal."]}, "run_times": {"this_property": ["Our DFT code, r²SCAN single point with density of states (28 atoms, 90 k-points, 650-point k-mesh for the density of states): 25 s on 16 vCPUs (AMD EPYC)."]}}